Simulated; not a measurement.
{"formula": "CaCeFeN3", "space_group": "P2_1/m", "property": "relaxed structure and formation energy", "method": {"name": "r²SCAN", "program": "dft", "known_error": "On compounds other than oxides and halides in our tests, it missed measured formation enthalpies by 0.06 eV per atom and volumes by 1.6% on average. Its competing phases and elements may have used any of our builds. Put on one zero, their energies agreed within 0.13 meV per atom in nine of ten, but about one magnetic run in fifty ended in another state."}, "notes": ["A learned potential took the relaxation's first steps, and DFT finished it. No distortion of lower symmetry was looked for, except any that an order of spins or orbitals brings, so the crystal may be unstable against one.", "The hull is built from a list of measured and predicted phases of these elements, in the same method. Most of those were relaxed by a learned potential and then loosely by DFT, which in a few left the potential's cell as it was.", "In our tests the cohesive energies of 22 transition metals missed by 0.4 eV per atom on average, and a compound carries its elements' errors in proportion.", "A label such as N1 counts that element's sites, in the structure's order.", "Our list of phases has no other structure of this formula, so none was compared.", "Its gap is called direct or indirect in the zone of the magnetic cell, which is 4 times as large as the crystal's primitive cell and folds its bands.", "r²SCAN can choose the wrong magnetic order, or give one to a crystal that really has none."], "caution": "Some of these results are doubtful; see the notes after them.", "structure": {"cell": {"a": 7.052, "b": 3.479, "c": 7.595, "beta": 95.51}, "sites": [["Ca", "2e", 0.1515, 0.25, 0.1639], ["Ce", "2e", 0.6319, 0.25, 0.1751], ["Fe", "2e", 0.0788, 0.25, 0.5939], ["N", "2e", 0.1222, 0.25, 0.8404], ["N", "2e", 0.5911, 0.25, 0.8726], ["N", "2e", 0.8333, 0.25, 0.4745]], "relaxed_in": "r²SCAN", "before_relaxation": {"source": "a calculated one from the Alexandria database", "space_group": "P2_1/m", "cell": {"a": 7.092, "b": 3.446, "c": 7.559, "beta": 95.16}, "sites": [["Ca", "2e", 0.1506, 0.25, 0.1633], ["Ce", "2e", 0.6314, 0.25, 0.1776], ["Fe", "2e", 0.0721, 0.25, 0.592], ["N", "2e", 0.1256, 0.25, 0.8372], ["N", "2e", 0.5939, 0.25, 0.8708], ["N", "2e", 0.8411, 0.25, 0.4659]]}}, "values": {"formation_energy_eV_per_atom": -0.98, "energy_above_hull_meV_per_atom": 97, "cohesive_energy_eV_per_atom": 5.16, "band_gap_eV": 0.32, "gap_is_direct": false, "least_direct_gap_eV": 0.38, "density_g_per_cm3": 4.98, "volume_Å3_per_atom": 15.46, "magnetic_order": "antiferromagnetic", "kind_of_order_is_decided_in_this_method": true, "net_moment_μB_per_formula_unit": 0.0, "dimensions_of_bonding": 3, "is_polar": false, "nearest_neighbours_Å": {"Fe–N": 1.87, "Ce–N": 2.29, "Ca–N": 2.45}, "neighbours": {"Ca": "7 N (5 at 2.45 to 2.60 and 2 at 3.24 Å) and 2 Fe at 3.10 Å [1 more N at 3.41 Å]", "Ce": "6 N at 2.29 to 2.56 Å, 2 Fe at 3.09 Å, 1 Ca at 3.38 Å and 4 Ce (2 at 3.48 and 2 at 3.55 Å)", "Fe": "4 N (1 at 1.87, 1 at 1.88 and 2 at 1.93 Å), 2 Fe at 2.45 Å, 2 Ce at 3.09 Å and 2 Ca at 3.10 Å", "N1": "1 Fe at 1.87 Å, 3 Ca (1 at 2.45 and 2 at 2.60 Å) and 2 Ce at 2.47 Å", "N2": "3 Ce (1 at 2.29 and 2 at 2.35 Å) and 2 Ca at 2.55 Å", "N3": "3 Fe (1 at 1.88 and 2 at 1.93 Å), 1 Ce at 2.56 Å and 2 Ca at 3.24 Å"}, "shortest_distances_of_other_pairs_Å": {"Ca–Ca": 3.48}, "lowest_mixture_of_other_formulas": [{"formula": "Ca3Fe3N5", "space_group": "P-1", "share_of_atoms": 0.407, "formation_energy_eV_per_atom": -0.728, "structure_is_from": "the Materials Project"}, {"formula": "Ce2FeN3", "space_group": "Immm", "share_of_atoms": 0.333, "formation_energy_eV_per_atom": -1.324, "structure_is_by_analogy": true}, {"formula": "CaCeN2", "space_group": "R-3m", "share_of_atoms": 0.222, "formation_energy_eV_per_atom": -1.522, "structure_is_by_analogy": true}, {"formula": "N2", "space_group": "Pa-3", "share_of_atoms": 0.037, "formation_energy_eV_per_atom": -0.016, "structure_is_from": "the Materials Project"}], "energy_above_that_mixture_meV_per_atom": 97}, "notes_on_the_results": {"notes": ["Through its 7 N, Ca shares faces with 2 Ca, edges with 2 Ca, 4 Ce and 3 Fe, and corners with 6 Ce and 3 Fe. Through its 6 N, Ce shares edges with 4 Ca, 4 Ce and 2 Fe, and corners with 6 Ca and 1 Fe. Through its 4 N, Fe shares edges with 3 Ca, 2 Ce and 2 Fe, and corners with 3 Ca, 1 Ce and 2 Fe (Fe–N–Fe 128°).", "The formation energy is relative to fcc Ca, fcc Ce, ferromagnetic bcc Fe and N₂ molecules.", "A non-collinear magnetic order, of which none was calculated, is likely to be lower.", "In its magnetic order, a distortion strains the crystal by up to 0.3% and shifts atoms by up to 0.04 Å, which is averaged out in the structure that is given. Before that averaging, half of Fe has 4 N at 1.86 to 1.97 Å and half has 4 N at 1.85 to 1.93 Å.", "Without a U, the gap in r²SCAN of a compound with moments on an open d shell can be several times too narrow."]}, "run_times": {"relaxation_and_ground_state": ["The learned potential PET-OMat, first guess at the structure, which DFT may not use (12 atoms): 10 s on 4 vCPUs (AMD EPYC).", "r²SCAN single point, 2 runs (12 atoms): 20 s (180 k-points, light settings) and 32 s (60 k-points, spin-polarised) on 4 vCPUs (Intel Xeon).", "r²SCAN single point, 42 runs (spin-polarised): from 6 s (12 atoms, 192 k-points, light settings) to 95 s (48 atoms, 64 k-points) on 16 vCPUs, summing to 18 min.", "r²SCAN relaxation, 12 runs (spin-polarised): from 13 s (12 atoms, 96 k-points, 2 steps) to 8.2 min (48 atoms, 54 k-points, 16 steps) on 16 vCPUs, summing to 19 min.", "r²SCAN single point with band energies, 2 runs (48 atoms, 54 k-points, spin-polarised): 2.4 min (bands at 36 k-points) and 2.6 min (bands at 111 k-points) on 16 vCPUs (Intel Xeon).", "Together these used 11 vCPU-hours."]}}